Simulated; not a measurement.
{"title": "H₂O(g) → OH* + H*, at two bonded surface atoms (bare Ga and bare N) on GaN(11-20)", "sort": "dissociative adsorption", "process": "epitaxy on GaN from the vapour, or its doping, pretreatment or contamination", "equation": "H₂O(g) → OH* + H*", "surface": "GaN(11-20): the unreconstructed a-plane. It is clean. The site is two bonded surface atoms (Ga and N), which are bare. In the equation, * marks a group on the surface.", "molecules": ["water"], "series": [{"series": "dissociative adsorption, as the face changes (reaction: H₂O(g) → OH* + H*; crystal: GaN; cover of the other sites: none)", "what_changes": "the face", "here": "(11-20), at two bonded surface atoms (bare Ga and bare N)"}, {"series": "dissociative adsorption, as the reaction changes (crystal: GaN; face: (11-20); cover of the other sites: none; at two bonded surface atoms (bare Ga and bare N))", "what_changes": "the reaction", "here": "H₂O(g) → OH* + H*"}, {"series": "dissociative adsorption, as the crystal changes (reaction: H₂O(g) → OH* + H*; face: (11-20); cover of the other sites: none; site: two bonded surface atoms)", "what_changes": "the crystal", "here": "GaN, at two bonded surface atoms (bare Ga and bare N)"}], "method": {"slab": "The slab has 5 atomic layers, and was built at the bulk's r²SCAN+rVV10 lattice constants. Its lowest layer is held, as is the underside's ending of H. The top's reconstruction and cover were chosen, and weren't tested against others. For this record DFT relaxed all but the 32 held atoms of the slab's 96 (Ga₄₀N₄₀H₁₆), in a periodic cell of 11.01 by 10.35 Å at 90° (1.14 nm²) that is 22.5 Å high.", "dft": "Plane-wave PAW DFT in our DFT code, with a cutoff of 540 eV (around which the plane waves fade out), a 2×2 mesh of k-points shifted from Γ by 0.5 and 0.5 of a step, Gaussian smearing of 0.02 eV and a dipole correction. Each gas is one molecule in a box, at the same cutoff. Structures were converged on r²SCAN+rVV10's own forces, to 0.03 eV/Å unless a doubt says otherwise, by our optimiser, in which a learned potential only chooses the next point. Each energy is then a single point with a search for lower electronic states, magnetic ones included. The values in HSE06-D3(BJ), rev-vdW-DF2, RPBE and ωB97M-V are such single points on r²SCAN+rVV10's structures, and not those methods' own minima or saddles. RPBE has no dispersion term, so can put a state that dispersion binds, as it does a large adsorbed molecule, far too high.", "search": "Paths were searched with the potential PET-MAD (PET-MAD-S 1.6, learned from r²SCAN without spin), with D3(BJ) added. From 2 choices of reacting atoms it relaxed 97 poses with the bonds half made, tried to climb from 13 of them to saddles, and drove the bonds from 10 other starts, and found 6 paths, repeats included. The choices were of these sorts: OH goes to the Ga atom and H to the N atom; OH goes to the N atom and H to the Ga atom. 2 of the lowest paths were then tried in DFT. The record gives one that runs downhill from the gas if there is one, and otherwise the lowest, preferring those without side reactions. Each saddle has a negative curvature in DFT, and was followed down on both sides. A lower path, or another reaction altogether, may exist. Any barrier between the gas and the path's start wasn't searched for in DFT.", "zero_point_terms": "They are harmonic, from the vibrations of 9 atoms at and around the reacting bonds, with all the others held. Each is for r²SCAN+rVV10's own states, and needn't suit a method whose value is between others.", "warnings": "The optimiser's points go through the program's interface for dynamics, which can warn of a trajectory's energy whenever the search jumps to an unrelated structure. A real change of electronic state at a given structure shows against its single point, and is then listed as a doubt."}, "known_errors": ["This sort of step missed our check against measurements. Against 3 measured activation energies of hydrides' and HCl's sticking on Si(001) and Ge(001), with zero-point terms added and the lowest of our mechanisms for each, r²SCAN+rVV10 was off by 0.33 eV on average (98% of their mean size), and too low in each. On the same structures the error was 0.26 eV (77%) in HSE06-D3(BJ), 0.21 eV (62%) in rev-vdW-DF2, 0.19 eV (57%) in RPBE. An apparent activation energy of sticking is only a rough measure of the saddle's energy from the gas.", "In 94 random steps of this kind, a second search with two to four times the tries found a path more than 0.1 eV lower, or one with no barrier, in 6, where barriers averaged 1.0 eV. Six slower ones hadn't ended, and neither search can find a mechanism that wasn't among its routes.", "On our structures, mostly of non-metals, VASP's single points repeated 133 of r²SCAN+rVV10's barriers to 0.008 eV on average (1% of their mean size), and 159 reaction energies to 0.012 eV (1%). A finer k-mesh moved such values by under 0.01 eV on average (under 1%), and by 0.17 eV at most.", "Energies are electronic ones, extrapolated to no smearing, with no zero-point, thermal or entropy terms and no spin–orbit coupling. They hold for this slab and coverage, and the slab's size wasn't varied for this case."], "reacting_bonds": {"site_and_mechanism": "OH goes to the Ga atom and H to the N atom", "bonds_to_form": ["O97–Ga10", "H98–N7"], "bonds_to_break": ["O97–H98"]}, "outcome": "One saddle was found on the path.", "values": [{"quantity": "barrier", "definition": "The energy of the saddle less that of the adsorbed complex. The path itself starts 0.29 eV above the latter, and no barrier between those two was calculated.", "eV": {"r²SCAN+rVV10": 1.09, "HSE06-D3(BJ)": 1.11, "rev-vdW-DF2": 1.1, "RPBE": 1.03, "ωB97M-V": 1.18}, "agreement": "The slab's 4 methods with dispersion span 0.09 eV, or 8% of r²SCAN+rVV10's value.", "zero_point_term_to_add_eV": {"r²SCAN+rVV10": -0.13}}, {"quantity": "saddle's energy from the gas", "definition": "The energy of the saddle less that of the reactants apart. It's negative where the saddle lies below the gas's level.", "eV": {"r²SCAN+rVV10": -0.49, "HSE06-D3(BJ)": -0.4, "rev-vdW-DF2": -0.32, "RPBE": 0.1, "ωB97M-V": -0.34}, "agreement": "The slab's 4 methods with dispersion agree on the sign, and span 0.17 eV, or 35% of r²SCAN+rVV10's value. RPBE, without dispersion, has the opposite sign to r²SCAN+rVV10.", "zero_point_term_to_add_eV": {"r²SCAN+rVV10": -0.01}}, {"quantity": "reverse barrier", "definition": "The energy of the saddle less that of the path's end.", "eV": {"r²SCAN+rVV10": 1.22, "HSE06-D3(BJ)": 1.25, "rev-vdW-DF2": 1.17, "RPBE": 1.2, "ωB97M-V": 1.35}, "agreement": "The slab's 4 methods with dispersion span 0.18 eV, or 15% of r²SCAN+rVV10's value.", "zero_point_term_to_add_eV": {"r²SCAN+rVV10": -0.11}}, {"quantity": "adsorption energy", "definition": "The energy of the adsorbed complex less that of the reactants apart. It's negative where the gas binds, before it reacts. Only places near the reacting sites were searched.", "eV": {"r²SCAN+rVV10": -1.58, "HSE06-D3(BJ)": -1.51, "rev-vdW-DF2": -1.42, "RPBE": -0.93, "ωB97M-V": -1.51}, "agreement": "The slab's 4 methods with dispersion agree on the sign, and span 0.16 eV, or 10% of r²SCAN+rVV10's value. RPBE, without dispersion, has the same sign as r²SCAN+rVV10.", "zero_point_term_to_add_eV": {"r²SCAN+rVV10": 0.12}}, {"quantity": "reaction energy", "definition": "The energy of the path's end less that of the reactants apart. It's negative where the step releases energy. The product is the minimum in which this path ends, and may not be the lowest.", "eV": {"r²SCAN+rVV10": -1.71, "HSE06-D3(BJ)": -1.66, "rev-vdW-DF2": -1.49, "RPBE": -1.1, "ωB97M-V": -1.69}, "agreement": "The slab's 4 methods with dispersion agree on the sign, and span 0.22 eV, or 13% of r²SCAN+rVV10's value. RPBE, without dispersion, has the same sign as r²SCAN+rVV10.", "zero_point_term_to_add_eV": {"r²SCAN+rVV10": 0.1}}], "rate_constants": {"about": "log₁₀ of rates in s⁻¹ over one saddle at one site, by harmonic transition-state theory. Each takes its method's energies, and r²SCAN+rVV10's quantum vibrations of the atoms that the zero-point terms cover, with those under 50 cm⁻¹ raised to that. The spread is that of the methods with dispersion. It isn't the whole error, since tunnelling, other paths, anharmonic motion and the other atoms' entropy are left out. None is given where a barrier is too low for the theory, or from a molecule that the method binds by under 3kT. They haven't been checked against measurements, and aren't rates of growth or etching.", "tables": [{"of": "From the gas over the saddle. It's for a free site and an ideal gas at 1 Torr, and holds while adsorbed molecules mostly desorb again. None is given where they would mostly fill the site.", "rates": [{"celsius": 700, "log10_per_second": {"r²SCAN+rVV10": 4.9, "HSE06-D3(BJ)": 4.4, "rev-vdW-DF2": 4.0, "RPBE": 1.8, "ωB97M-V": 4.1}, "spread_in_decades": 0.9}, {"celsius": 900, "log10_per_second": {"r²SCAN+rVV10": 4.5, "HSE06-D3(BJ)": 4.1, "rev-vdW-DF2": 3.8, "RPBE": 2.0, "ωB97M-V": 3.8}, "spread_in_decades": 0.7}, {"celsius": 1100, "log10_per_second": {"r²SCAN+rVV10": 4.3, "HSE06-D3(BJ)": 3.9, "rev-vdW-DF2": 3.6, "RPBE": 2.1, "ωB97M-V": 3.7}, "spread_in_decades": 0.7}]}, {"of": "From the adsorbed complex over the saddle. The molecule can desorb instead, so this doesn't rank gases by how readily they react.", "rates": [{"celsius": 700, "log10_per_second": {"r²SCAN+rVV10": 8.2, "HSE06-D3(BJ)": 8.2, "rev-vdW-DF2": 8.2, "RPBE": 8.6, "ωB97M-V": 7.8}, "spread_in_decades": 0.4}, {"celsius": 900, "log10_per_second": {"r²SCAN+rVV10": 9.1, "HSE06-D3(BJ)": 9.1, "rev-vdW-DF2": 9.1, "RPBE": 9.4, "ωB97M-V": 8.8}, "spread_in_decades": 0.3}, {"celsius": 1100, "log10_per_second": {"r²SCAN+rVV10": 9.8, "HSE06-D3(BJ)": 9.8, "rev-vdW-DF2": 9.8, "RPBE": 10.0, "ωB97M-V": 9.5}, "spread_in_decades": 0.3}]}, {"of": "Backwards from the path's end over the saddle.", "rates": [{"celsius": 700, "log10_per_second": {"r²SCAN+rVV10": 7.0, "HSE06-D3(BJ)": 6.9, "rev-vdW-DF2": 7.3, "RPBE": 7.2, "ωB97M-V": 6.3}, "spread_in_decades": 1.0}, {"celsius": 900, "log10_per_second": {"r²SCAN+rVV10": 8.0, "HSE06-D3(BJ)": 7.9, "rev-vdW-DF2": 8.3, "RPBE": 8.1, "ωB97M-V": 7.5}, "spread_in_decades": 0.8}, {"celsius": 1100, "log10_per_second": {"r²SCAN+rVV10": 8.8, "HSE06-D3(BJ)": 8.6, "rev-vdW-DF2": 9.0, "RPBE": 8.8, "ωB97M-V": 8.3}, "spread_in_decades": 0.7}]}]}, "states": {"about": "All of these are r²SCAN+rVV10's, unless a key names another method. An atom's number is its place in the cell, and a bonded neighbour is any atom within about 1.3 times the sum of the covalent radii, which at a saddle can be a mere contact. Energies count from the surface before the step, with any arriving gas far away. An imaginary wavenumber is from DFT's curvature along a direction that the optimiser's model gave, so its size is a lower limit. Stiff vibrations are the harmonic ones above 1300 cm⁻¹, of the atoms around the reacting bonds alone. A slab's gap and edges are those of the whole thin slab at its k-points, surface states and underside included, so they aren't the material's own. Those points omit Γ, so they can overstate even the slab's gap, and serve only to compare states. Where a molecule has no bound empty level, its LUMO is a state of its box. The dipole is the whole cell's, and is positive where its positive end is on top.", "in_order": [{"state": "the surface before the step", "is": "a minimum", "bonded_neighbours_Å": {"N7": "Ga5 1.83, Ga10 1.85, Ga25 1.92", "Ga10": "N12 1.83, N7 1.85, N24 1.92"}, "bader_charges_e": {"N7": -1.58, "Ga10": 1.57}, "gap_eV": {"r²SCAN+rVV10": 3.13, "HSE06-D3(BJ)": 3.98}, "band_edges_from_the_vacuum_eV": {"r²SCAN+rVV10": {"highest_filled": -6.19, "lowest_empty": -3.05}, "HSE06-D3(BJ)": {"highest_filled": -6.61, "lowest_empty": -2.63}}, "dipole_e_Å": 0.05}, {"state": "the arriving gas", "is": "a molecule of H₂O", "lengths_Å": {"O97–H98": 0.96}, "stiff_vibrations_per_cm": [1642, 3812, 3915], "bonded_neighbours_Å": {"O97": "H98 0.96, H99 0.96", "H98": "O97 0.96"}, "bader_charges_e": {"O97": -1.14, "H98": 0.57}, "homo_lumo_gap_eV": {"r²SCAN+rVV10": 7.22, "HSE06-D3(BJ)": 7.97}}, {"state": "the adsorbed complex", "is": "a minimum off the path, the lowest that was found with the gas whole, which may lie at another site", "energy_eV": -1.58, "lengths_Å": {"O97–H98": 1.0, "O97–Ga10": 2.01, "H98–N4": 1.87}, "stiff_vibrations_per_cm": [1659, 3017, 3138], "bonded_neighbours_Å": {"N4": "Ga2 1.85, Ga5 1.88, Ga22 1.95", "Ga10": "N12 1.86, N7 1.88, N24 1.98, O97 2.01", "O97": "H99 1.00, H98 1.00, Ga10 2.01", "H98": "O97 1.00"}, "bader_charges_e": {"N4": -1.59, "Ga10": 1.71, "O97": -1.25, "H98": 0.62, "sum over the atoms from the gas": 0.0}, "gap_eV": {"r²SCAN+rVV10": 3.0, "HSE06-D3(BJ)": 3.87}, "dipole_e_Å": 0.07}, {"state": "the path's start", "is": "a minimum", "energy_eV": -1.29, "lengths_Å": {"O97–Ga10": 2.02, "H98–N7": 3.17, "O97–H98": 0.96}}, {"state": "the saddle", "is": "a saddle", "energy_eV": -0.49, "lengths_Å": {"O97–Ga10": 1.95, "H98–N7": 1.33, "O97–H98": 1.24}, "angles_deg": {"H98–O97–Ga10": 71, "O97–H98–N7": 142}, "imaginary_wavenumber_per_cm": 1304, "stiff_vibrations_per_cm": [1474, 1651, 3720], "bonded_neighbours_Å": {"N7": "H98 1.33, Ga5 1.85, Ga25 1.91, Ga10 2.00", "Ga10": "N12 1.85, N24 1.93, N7 2.00, H98 1.95, O97 1.95", "O97": "H99 0.97, H98 1.24, Ga10 1.95", "H98": "O97 1.24, N7 1.33, Ga10 1.95"}, "bader_charges_e": {"N7": -1.62, "Ga10": 1.71, "O97": -1.2, "H98": 0.55, "sum over the atoms from the gas": -0.07}, "gap_eV": {"r²SCAN+rVV10": 3.04, "HSE06-D3(BJ)": 3.92}, "dipole_e_Å": -0.01}, {"state": "the path's end", "is": "a minimum", "energy_eV": -1.71, "lengths_Å": {"O97–Ga10": 1.8, "H98–N7": 1.02, "O97–H98": 3.04}, "stiff_vibrations_per_cm": [3467, 3754], "bonded_neighbours_Å": {"N7": "H98 1.02, Ga5 1.89, Ga25 1.94, Ga10 2.05", "Ga10": "O97 1.80, N12 1.87, N24 1.99, N7 2.05", "O97": "H99 0.97, Ga10 1.80", "H98": "N7 1.02"}, "bader_charges_e": {"N7": -1.47, "Ga10": 1.75, "O97": -1.24, "H98": 0.38, "sum over the atoms from the gas": -0.29}, "gap_eV": {"r²SCAN+rVV10": 2.8, "HSE06-D3(BJ)": 3.68}, "dipole_e_Å": -0.14}]}, "structures": {"about": "Positions in Å of the reacting groups and the atoms that hold them, with the vacuum along +z. The slab is periodic in its plane, so two bonded atoms may be printed a cell apart. The minima and saddles are r²SCAN+rVV10's.", "the path's start": "Ga5 4.72 2.75 13.41; N7 4.57 4.55 13.63; Ga10 6.33 5.25 13.60; N12 6.45 7.11 13.68; N24 7.33 4.56 12.07; Ga25 3.67 5.20 12.10; O97 7.18 4.09 15.02; H98 6.77 4.18 15.89; H99 6.94 3.12 14.65", "the saddle": "Ga5 4.76 2.70 13.38; N7 4.57 4.52 13.66; Ga10 6.41 5.30 13.59; N12 6.44 7.15 13.63; N24 7.34 4.55 12.08; Ga25 3.65 5.21 12.13; O97 6.26 4.62 15.41; H98 5.15 4.54 14.86; H99 6.60 3.72 15.47", "the path's end": "Ga5 4.77 2.67 13.43; N7 4.58 4.54 13.60; Ga10 6.49 5.26 13.77; N12 6.43 7.12 13.65; N24 7.31 4.56 12.10; Ga25 3.65 5.22 12.04; O97 7.04 4.50 15.31; H98 4.13 4.80 14.48; H99 7.10 3.55 15.18"}, "run_times": ["relaxations with the learned potential PET-MAD and D3(BJ) (96 atoms): 20 s on 8 vCPUs (Intel Xeon).", "search for the step's paths with the learned potential PET-MAD and D3(BJ) (99 atoms): 1,918 s on 16 vCPUs (Intel Xeon).", "r²SCAN+rVV10 relaxation in our DFT code, with the learned potential PET-MAD choosing the steps, 4 runs (96 to 99 atoms): 54 to 111 s each on 16 vCPUs (AMD EPYC, AMD EPYC 9755).", "r²SCAN+rVV10 single point in our DFT code, with a search for lower electronic states, 7 runs (96 to 99 atoms): 86 to 201 s each on 16 vCPUs (AMD EPYC, AMD EPYC 9755, Intel Xeon).", "r²SCAN+rVV10 relaxation of a molecule in our DFT code, with the learned potential PET-MAD choosing the steps (3 atoms): 17 s on 8 vCPUs (AMD EPYC).", "r²SCAN+rVV10 single point of a molecule in our DFT code, with a search for lower electronic states (3 atoms): 13 s on 8 vCPUs (AMD EPYC).", "r²SCAN+rVV10 search for saddles and their ends in our DFT code, with the learned potential PET-MAD choosing the steps (99 atoms): 1,198 s on 16 vCPUs (AMD EPYC 9755).", "rev-vdW-DF2 single point of a molecule in our DFT code, with a search for lower electronic states (3 atoms): 9 s on 8 vCPUs (AMD EPYC).", "RPBE single point of a molecule in our DFT code, with a search for lower electronic states (3 atoms): 5 s on 8 vCPUs (AMD EPYC).", "HSE06-D3(BJ) single point of a molecule in our DFT code, with a search for lower electronic states (3 atoms): 10 s on 8 vCPUs (AMD EPYC).", "ωB97M-V single point of a molecule in our DFT code, with a search for lower electronic states (3 atoms): 30 s on 8 vCPUs (AMD EPYC).", "rev-vdW-DF2 single point in our DFT code, with a search for lower electronic states (96 atoms): 97 s on 16 vCPUs (Intel Xeon 6975P-C).", "RPBE single point in our DFT code, with a search for lower electronic states (96 atoms): 61 s on 16 vCPUs (AMD EPYC).", "HSE06-D3(BJ) single point in our DFT code, with a search for lower electronic states (96 atoms): 820 s on 16 vCPUs (Intel Xeon).", "ωB97M-V single point in our DFT code, with a search for lower electronic states (96 atoms): 4,196 s on 16 vCPUs (Intel Xeon).", "rev-vdW-DF2 single points on 3 structures in our DFT code, with a search for lower electronic states (99 atoms): 325 s on 16 vCPUs (AMD EPYC).", "RPBE single points on 3 structures in our DFT code, with a search for lower electronic states (99 atoms): 149 s on 16 vCPUs (AMD EPYC).", "HSE06-D3(BJ) single points on 3 structures in our DFT code, with a search for lower electronic states (99 atoms): 3,500 s on 16 vCPUs (AMD EPYC 9755).", "ωB97M-V single points on 3 structures in our DFT code, with a search for lower electronic states (99 atoms): 9,357 s on 16 vCPUs (Intel Xeon).", "r²SCAN+rVV10 force constants by finite differences in our DFT code, 4 runs (96 to 99 atoms): 443 to 942 s each on 16 vCPUs (AMD EPYC, Intel Xeon).", "r²SCAN+rVV10 force constants by finite differences in our DFT code (3 atoms): 33 s on 8 vCPUs (AMD EPYC)."]}